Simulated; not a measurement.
{"formula": "SrMnN2", "space_group": "P2_1/c", "property": "band gap and magnetic moments under pressure", "method": {"name": "r²SCAN, from cells of slightly less and more volume with the shape and atoms relaxed, at 0 K", "program": "dft", "known_error": "In our tests of r²SCAN on nine mostly stiff crystals without moments, the gap's dE/d ln V was on average 1.0 eV from the measured one and its dE/dP 7 meV per GPa, though a soft crystal's error per GPa can be many times that, and those tests say nothing of a magnet's slopes."}, "notes": ["The remaining notes are on the crystal's structure and ground state.", "r²SCAN can choose the wrong magnetic order, or give one to a crystal that really has none."], "caution": "The crystal's structure or ground state is in some doubt; see the notes after the results.", "structure": {"cell": {"a": 6.028, "b": 7.492, "c": 5.522, "beta": 112.24}, "sites": [["Sr", "4e", 0.1597, 0.081, 0.3262], ["Mn", "4e", 0.3835, 0.6407, 0.4317], ["N", "4e", 0.2875, 0.0915, 0.9218], ["N", "4e", 0.2475, 0.712, 0.0885]], "relaxed_in": "r²SCAN", "starting_structure": "a calculated one from the Materials Project"}, "values": {"gap_slope_with_pressure_meV_per_GPa": 35.0, "gap_slope_with_log_volume_eV": -3.11, "least_direct_gap_slope_with_log_volume_eV": 1.12, "log_moment_slope_with_log_volume": 0.92, "hydrostatic_bulk_modulus_GPa": 88.9}, "ground_state": {"method": "r²SCAN", "program": "dft", "energy_above_hull_meV_per_atom": 31, "band_gap_eV": 0.21, "magnetic_order": "antiferromagnetic"}, "notes_on_the_results": {"notes": ["With 1% less and more volume (steps of 0.01 in ln V), and the shape and atoms relaxed, in the same magnetic order, the pressure changes by +0.91 and −0.87 GPa, which is a bulk modulus of 88.9 GPa. Each 1% of volume changes a by 0.00%, b by 0.47% and c by 0.41%, and the angles too.", "The r²SCAN gap changes by +31 meV when squeezed and by −31 meV when stretched, so dE/d ln V is −3.11 eV and dE/dP is 35.0 meV per GPa.", "The least direct gap changes by −10 meV when squeezed and by +13 meV when stretched, so its dE/d ln V is 1.12 eV and its dE/dP is −12.6 meV per GPa.", "The integral of the spin density's size, which is 0.66 μB per atom, changes by −0.93% when squeezed and by +0.90% when stretched, so d ln m/d ln V is 0.92.", "The remaining notes are on the crystal's structure and ground state.", "Calculated moments can open a gap as narrow as this crystal's in one that is really a metal, as r²SCAN's do in TaSe₂, though a real gap may also be wider."]}, "run_times": {"this_property": ["r²SCAN relaxation in a fixed cell, 9 runs (16 atoms, 180 k-points, spin-polarised): from 30 s (1 step) to 2.0 min (6 steps) on 16 vCPUs (AMD EPYC), summing to 12 min.", "r²SCAN single point with band energies, 3 runs (16 atoms, 180 k-points, spin-polarised): from 56 s to 68 s (both of those: bands at 202 k-points) on 16 vCPUs (AMD EPYC), summing to 3.1 min.", "Together these used 4.0 vCPU-hours."]}}